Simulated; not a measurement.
{"material": "Im-3m Fe(100) on Pm-3m TiIr₃(100)", "family": "joints between two conductors", "design": {"substrate": "TiIr3", "film": "Fe", "fit": 1}, "method": "One abrupt interface between two stoichiometric slabs in vacuum, at 0 K, with the film strained to the substrate. Indices are on the axes of each space group's standard setting. Each crystal was relaxed beforehand in r²SCAN+rVV10 in VASP. The learned potential PET-MAD ranked its faces and endings, and with D3 chose the arrangement, and but for magnetic metals and some other magnets set the film's thinning and inner displacements and each slab's far face, which DFT holds as they are. r²SCAN+rVV10 in our DFT code (PAW, 480 eV, dipole correction) relaxed up to 6 Å on each side of the interface, and the same atoms of each slab alone, for up to three pairs of endings. The values are those of the pair with the highest work of separation less the cost of its two cuts, which is the potential's less what the bare slabs gain in DFT.", "check_against_measurements": {"summary": "The works were compared with published values for 30 pairs. The 6 pairs of solid elements, whose values rest on estimated surface energies, were 0.27 J/m² off (root mean square), but the 24 of a metal on a carbide, nitride or boride, mostly measured as liquid drops and then raised by 28% (the median by which the solid metals' calculated surface energies exceed their liquids' measured surface tensions), were 1.3 J/m² too high on average, and their differences hardly beat predicting none (1.15 against 1.26 J/m²). The work functions of 41 faces, nearly all of elements, were 0.31 eV off, and 0.11 eV too low on average. Works between other compounds, and the distance, are unchecked. About a fifth of the library was added after this comparison: most of its magnets, ordered alloys and semimetals, every crystal of over 24 atoms, and those with Pr, Nd or a noble gas.", "properties": {"work of separation": {"bar": "missed, with an error in a change of 1.18 J/m², against a bar of 0.45 and 1.44 for predicting no change", "least_change_taken_as_resolved": "1.45 J/m²"}, "contact potential": {"bar": "missed, with an error in a change of 0.41 eV, against a bar of 0.30 and 0.82 for predicting no change", "least_change_taken_as_resolved": "0.45 eV"}}}, "warnings": ["Nothing tests how far the two crystals would react in time, or whether this interface could be grown. Other faces, endings or oxygen contents can give very different values."], "substrate": {"formula": "TiIr3", "space_group": "Pm-3m", "lattice_lengths_A": [3.841, 3.841, 3.841], "face": "(100)", "cells_in_the_ending": 1, "outer_planes_before_relaxing": "Ir₂, TiIr at 1.9 Å", "on_the_relaxed_bare_face": "each element's outermost atom lies at a depth of 0.0 Å for Ir and 1.8 Å for Ti", "bare_work_function_eV": 5.17}, "film": {"formula": "Fe", "space_group": "Im-3m", "lattice_lengths_A": [2.855, 2.855, 2.855], "face": "(100)", "cells_in_the_ending": 1, "outer_planes_before_relaxing": "Fe, Fe at 1.4 Å, Fe at 2.9 Å", "note": "The lattice lengths are the unstrained crystal's, and the bare levels the strained film's.", "bare_work_function_eV": 4.09}, "fit": "2 cells of Fe(100) on 1 of TiIr₃(100), with [011] along [010], in 14.8 Å² and 30 atoms; the film is strained by −4.9% and −4.9% in the plane and +5.4% along its normal", "values": {"work_of_separation_J_per_m2": 6.29, "shortest_distance_across_A": 2.57, "contact_potential_eV": -1.09}, "standard_errors": {}, "definitions": {"work_of_separation_J_per_m2": "The energy to part the interface into two relaxed slabs, with the film still strained.", "shortest_distance_across_A": "The shortest distance between an atom of the substrate and one of the film.", "contact_potential_eV": "The film's work function less the substrate's, on the bare faces that join."}, "search": ["the learned potential PET-MAD, with D3's dispersion, relaxed 32 placings of 2 pairs of endings, and has a work of separation of 8.41 J/m² for this one", "TiIr₃ ends, before relaxing and in one cell of its face, in Ir₂, TiIr at 1.9 Å", "the potential has no spin, and was given Cr in place of Fe", "in the search, ferromagnetic Fe kept its bulk's structure throughout"], "other_endings": ["in the same DFT with TiIr₃ ending in TiIr, Ir₂ at 1.9 Å, which ranks 0.59 J/m² behind: contact potential −1.06 eV and work of separation 5.72 J/m², with a bare work function of 5.15 eV for TiIr₃ and Fe–Ir nearest across (its joined cell's furthest atom, of Ti, moved 0.16 Å)"], "bonding": "shortest distance across 2.57 Å (Fe–Ir, the film's atom first); contacts within 1.17 times their covalent radii and 0.7 Å of both atoms' shortest: Fe–Ir 54.2 per nm² at 2.57 Å", "structure": {"cell_A": [[3.841, 0.0, 0.0], [0.0, 3.841, 0.0], [0.0, 0.0, 38.4]], "symbols": "Ti Ir Ir Ir Ti Ir Ir Ir Ti Ir Ir Ir Fe Fe Fe Fe Fe Fe Fe Fe Fe Fe Fe Fe Fe Fe Fe Fe Fe Fe", "substrate_atoms": 12, "positions_from_the_learned_potential_A": [[0.0, 3.84, 7.61], [1.92, 1.92, 7.51], [0.0, 1.92, 9.4], [1.92, 3.84, 9.4], [3.84, 0.0, 11.39], [1.92, 1.92, 11.33], [0.0, 1.92, 13.28], [1.92, 0.0, 13.28], [3.84, 0.0, 15.15], [1.92, 1.92, 15.2], [0.0, 1.92, 17.18], [1.92, 0.0, 17.18], [0.0, 0.0, 30.89], [0.0, 1.92, 29.39], [0.0, 0.0, 27.88], [0.0, 1.92, 26.38], [0.0, 0.0, 24.88], [0.0, 1.92, 23.37], [0.0, 0.0, 21.87], [0.0, 1.92, 20.36], [0.0, 0.0, 18.86], [1.92, 1.92, 30.89], [1.92, 0.0, 29.39], [1.92, 1.92, 27.88], [1.92, 0.0, 26.38], [1.92, 1.92, 24.88], [1.92, 0.0, 23.37], [1.92, 1.92, 21.87], [1.92, 0.0, 20.36], [1.92, 1.92, 18.86]], "relaxed_positions_A": [[0.0, 3.84, 7.61], [1.92, 1.92, 7.51], [0.0, 1.92, 9.4], [1.92, 3.84, 9.4], [3.84, 0.0, 11.39], [1.92, 1.92, 11.33], [-0.0, 1.92, 13.26], [1.92, -0.0, 13.26], [3.84, -0.0, 15.14], [1.92, 1.92, 15.19], [-0.0, 1.92, 17.12], [1.92, -0.0, 17.12], [-0.0, -0.0, 30.98], [-0.0, 1.92, 29.47], [-0.0, -0.0, 27.97], [-0.0, 1.92, 26.47], [-0.0, -0.0, 24.96], [-0.0, 1.92, 23.44], [-0.0, -0.0, 21.91], [-0.0, 1.92, 20.39], [-0.0, -0.0, 18.83], [1.92, 1.92, 30.98], [1.92, -0.0, 29.47], [1.92, 1.92, 27.97], [1.92, -0.0, 26.47], [1.92, 1.92, 24.96], [1.92, -0.0, 23.44], [1.92, 1.92, 21.91], [1.92, -0.0, 20.39], [1.92, 1.92, 18.83]], "largest_force_eV_per_A": 0.034}, "run_times": ["structure search with the learned potential PET-MAD and D3 (30 atoms): 71 s on 16 vCPUs (AMD EPYC).", "r²SCAN+rVV10 relaxation of a slab in our DFT code, 5 runs (12 to 30 atoms): 21 to 405 s each on 16 vCPUs (AMD EPYC, Intel Xeon).", "r²SCAN+rVV10 single point of a slab in our DFT code, 5 runs (12 to 30 atoms): 13 to 176 s each on 16 vCPUs (Intel Xeon)."]}